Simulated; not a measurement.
{"formula": "Ra3VO5", "space_group": "I4/mcm", "property": "refractive index and optical absorption", "method": {"name": "r²SCAN+U by independent particles, moved to HSE06's gap, without excitons, local fields, phonons or spin–orbit coupling", "program": "dft", "known_error": "We have no test on magnets, and in our tests on 54 other crystals with direct gaps over 1.2 eV, it missed the refractive index measured below the gap by 3% on average."}, "notes": ["The onsets share the error of HSE06's gap. In our tests on seven magnetic oxides of Ti or V, HSE06's gap was 0.9 to 2.2 eV wider than the measured one.", "Coordinates of k are in the reciprocal axes of the conventional cell.", "The remaining notes are on the crystal's structure and ground state.", "Nearly all the compounds of Ra from which the hull is built are copies of like elements' compounds, so a missing competing phase is likelier than usual.", "r²SCAN+U can choose the wrong magnetic order, or give one to a crystal that really has none.", "A U can give moments to a compound with one d electron that really has none, as it does the metal SrVO₃, and VO₂, whose ions really pair."], "caution": "Some of these results are doubtful; see the notes after them.", "values": {"refractive_index_at_long_wavelengths": 1.94, "electronic_permittivity": 3.77, "refractive_index_at_589_nm": 1.98, "birefringence_at_long_wavelengths": 0.008, "birefringence_at_589_nm": 0.004, "abbe_number": null, "onset_of_direct_absorption_at_1_per_μm_eV": 3.56, "onset_above_band_gap_eV": 0.98, "onset_of_direct_absorption_at_10_per_μm_eV": 5.85, "direct_absorption_at_589_nm_per_μm": 0, "efficiency_of_an_ideal_solar_cell_0.5_μm_thick_by_direct_absorption_percent": 1.2}, "structure": {"cell": {"a": 7.506, "c": 12.083}, "sites": [["Ra", "4a", 0, 0, 0.25], ["Ra", "8h", 0.1811, 0.6811, 0], ["V", "4b", 0, 0.5, 0.25], ["O", "4c", 0, 0, 0], ["O", "16l", 0.1323, 0.6323, 0.3422]], "relaxed_in": "r²SCAN+U (U = 1 eV on V)", "starting_structure": "a guess, made by putting other elements into another crystal's structure, with its cell estimated from like compounds, by learned potentials and a fit to DFT's volumes"}, "ground_state": {"method": "r²SCAN+U", "program": "dft", "energy_above_hull_meV_per_atom": 0, "magnetic_order": "antiferromagnetic", "kind_of_order_is_decided_in_this_method": false}, "notes_on_the_results": {"notes": ["Every transition is moved up by 1.50 eV, which makes the least direct gap 2.64 eV, as in HSE06. The band gap in HSE06 is 2.58 eV, and without phonons nothing is absorbed between the two.", "The transition across r²SCAN+U's least direct gap, at a point near k = (0, 0, 0.5), is forbidden or nearly so: its Kane energy 2|p|²/m is under 0.01 eV. No transition at that point up to 3.0 eV higher has a mean Kane energy of 1 eV.", "Direct absorption that is under 1 per μm, but can still matter in a thick piece, begins at the least direct gap of 2.64 eV.", "Some polarisation reaches 1 per μm at 3.54 eV, and each has done so by 4.48 eV. But they don't all reach it at once until 5.06 eV. By axis, it is first reached at 3.54 eV across c and 4.48 eV along c.", "Up to 10 eV, the mean ε₂, smoothed by 0.1 eV, has peaks of 0.38 at 3.9 eV, 2.7 at 7.0 eV and 6.1 at 9.1 eV.", "The mean index rises by 0.0286 from 656 to 486 nm, for an Abbe number of 34.1, which doesn't count, since the crystal absorbs at or near those wavelengths.", "Sunlight (AM1.5G) offers 5.3 mA/cm² above the band gap of 2.58 eV, of which a film 500 nm thick on a mirror, with no reflection at its front, absorbs 0.6 by direct transitions. With only the radiative loss of a perfect absorber with that gap, a film's efficiency would be 1.2%. That is as uncertain as the absorption near the edge.", "The shift exceeds the gap that it corrects, so the strength of the absorption near the edge is uncertain. Where that absorption is strong, the index is uncertain too, even at long wavelengths. In a magnet one shift for all transitions is crude, and those within an ion's own shell, which colour many such crystals, are missing.", "The remaining notes are on the crystal's structure and ground state.", "The magnetic order is undecided, since the lowest states are too close to rank with confidence.", "The gap depends on the order: in r²SCAN+U and on the same k-points, another state, with a net moment of 1.0 μB per formula unit, has a gap that is 0.20 eV narrower."]}, "run_times": {"this_property": ["HSE06 single point with band energies (18 atoms, 16 k-points, bands at 4 k-points, spin-polarised): 76 s on 32 vCPUs (Intel Xeon).", "r²SCAN+U single point with independent-particle optics, 2 runs (18 atoms, 5×5×5 k-mesh, spin-polarised): 76 s (1 k-point for the optics, 65 empty bands) and 11 min (107 empty bands, k·p interpolation between the k-points) on 16 vCPUs (Intel Xeon).", "Together these used 3.9 vCPU-hours."]}}